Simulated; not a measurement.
{"material": "Pm-3m ScPd₃(111) on P6₃/mmc TaS₂(0001)", "family": "joints between two conductors", "design": {"substrate": "TaS2", "film": "ScPd3", "fit": 1}, "method": "One abrupt interface between two stoichiometric slabs in vacuum, at 0 K, with the film strained to the substrate. Indices are on the axes of each space group's standard setting. Each crystal was relaxed beforehand in r²SCAN+rVV10 in VASP. The learned potential PET-MAD ranked its faces and endings, and with D3 chose the arrangement, and but for magnetic metals and some other magnets set the film's thinning and inner displacements and each slab's far face, which DFT holds as they are. r²SCAN+rVV10 in our DFT code (PAW, 480 eV, dipole correction) relaxed up to 6 Å on each side of the interface, and the same atoms of each slab alone, for up to three pairs of endings. The values are those of the pair with the highest work of separation less the cost of its two cuts, which is the potential's less what the bare slabs gain in DFT.", "check_against_measurements": {"summary": "The works were compared with published values for 30 pairs. The 6 pairs of solid elements, whose values rest on estimated surface energies, were 0.27 J/m² off (root mean square), but the 24 of a metal on a carbide, nitride or boride, mostly measured as liquid drops and then raised by 28% (the median by which the solid metals' calculated surface energies exceed their liquids' measured surface tensions), were 1.3 J/m² too high on average, and their differences hardly beat predicting none (1.15 against 1.26 J/m²). The work functions of 41 faces, nearly all of elements, were 0.31 eV off, and 0.11 eV too low on average. Works between other compounds, and the distance, are unchecked. About a fifth of the library was added after this comparison: most of its magnets, ordered alloys and semimetals, every crystal of over 24 atoms, and those with Pr, Nd or a noble gas.", "properties": {"work of separation": {"bar": "missed, with an error in a change of 1.18 J/m², against a bar of 0.45 and 1.44 for predicting no change", "least_change_taken_as_resolved": "1.45 J/m²"}, "contact potential": {"bar": "missed, with an error in a change of 0.41 eV, against a bar of 0.30 and 0.82 for predicting no change", "least_change_taken_as_resolved": "0.45 eV"}}}, "warnings": ["Nothing tests how far the two crystals would react in time, or whether this interface could be grown. Other faces, endings or oxygen contents can give very different values."], "substrate": {"formula": "TaS2", "space_group": "P6_3/mmc", "lattice_lengths_A": [3.322, 3.322, 12.152], "face": "(0001)", "cells_in_the_ending": 1, "outer_planes_before_relaxing": "S, Ta at 1.6 Å", "on_the_relaxed_bare_face": "each element's outermost atom lies at a depth of 0.0 Å for S and 1.6 Å for Ta", "bare_work_function_eV": 6.13}, "film": {"formula": "ScPd3", "space_group": "Pm-3m", "lattice_lengths_A": [3.966, 3.966, 3.966], "face": "(111)", "cells_in_the_ending": 1, "outer_planes_before_relaxing": "ScPd₃, ScPd₃ at 2.3 Å", "on_the_relaxed_bare_face": "each element's outermost atom lies at a depth of 0.0 Å for Pd and 0.1 Å for Sc", "note": "The lattice lengths are the unstrained crystal's, and the bare levels the strained film's.", "bare_work_function_eV": 4.46}, "fit": "1 cell of ScPd₃(111) on 3 of TaS₂(0001), with [1-10] along [1-100], in 28.7 Å² and 42 atoms; the film is strained by +2.6% and +2.6% in the plane and −1.7% along its normal", "values": {"work_of_separation_J_per_m2": 2.21, "shortest_distance_across_A": 2.38, "contact_potential_eV": -1.66}, "standard_errors": {}, "definitions": {"work_of_separation_J_per_m2": "The energy to part the interface into two relaxed slabs, with the film still strained.", "shortest_distance_across_A": "The shortest distance between an atom of the substrate and one of the film.", "contact_potential_eV": "The film's work function less the substrate's, on the bare faces that join."}, "search": ["the learned potential PET-MAD, with D3's dispersion, relaxed 32 placings, and has a work of separation of 2.26 J/m² for this one", "TaS₂ ends, before relaxing and in one cell of its face, in S, Ta at 1.6 Å", "ScPd₃ ends, before relaxing and in one cell of its face, in ScPd₃, ScPd₃ at 2.3 Å"], "other_endings": [], "bonding": "shortest distance across 2.38 Å (Pd–S, the film's atom first); contacts within 1.17 times their covalent radii and 0.7 Å of both atoms' shortest: Pd–S 10.5 per nm² at 2.38–2.39 Å, Sc–S 10.5 per nm² at 2.80–2.81 Å", "structure": {"cell_A": [[0.0, 5.754, 0.0], [-4.983, -2.877, 0.0], [0.0, 0.0, 35.84]], "symbols": "S Ta S S Ta S S Ta S S Ta S S Ta S S Ta S Sc Pd Pd Pd Sc Pd Pd Pd Sc Pd Pd Pd Sc Pd Pd Pd Sc Pd Pd Pd Sc Pd Pd Pd", "substrate_atoms": 18, "positions_from_the_learned_potential_A": [[-3.33, 1.92, 6.66], [-3.32, 0.01, 8.22], [-3.32, 1.93, 9.76], [-1.67, 0.98, 12.71], [-3.32, 0.01, 14.24], [-1.65, 0.94, 15.83], [-0.01, 1.92, 6.66], [-0.0, 0.01, 8.22], [-0.0, 1.93, 9.76], [-3.31, -1.91, 12.71], [-4.98, -2.87, 14.22], [-3.35, -1.91, 15.83], [-1.67, -0.95, 6.66], [-1.66, 2.88, 8.22], [-1.66, -0.95, 9.76], [-0.01, 3.84, 12.72], [-1.66, 2.89, 14.27], [-4.96, 0.99, 15.83], [-3.32, 0.01, 29.08], [-0.81, 1.42, 29.18], [-0.81, 4.35, 29.18], [-3.35, 2.89, 29.18], [-0.0, 0.01, 27.0], [-2.49, -1.43, 26.96], [-2.49, 1.45, 26.96], [-0.0, 2.89, 26.96], [-1.66, 2.88, 24.73], [-4.15, 1.45, 24.73], [-4.15, -1.43, 24.73], [-1.66, 0.01, 24.73], [-3.32, 0.01, 22.48], [-0.83, 1.45, 22.48], [-0.83, 4.32, 22.48], [-3.32, 2.88, 22.48], [-4.98, -2.87, 20.26], [-2.44, 4.33, 20.24], [-2.52, 1.48, 20.25], [-0.02, 2.84, 20.24], [-1.66, 2.89, 17.79], [-4.19, 1.4, 18.08], [-4.08, -1.44, 18.08], [-1.68, 0.08, 18.08]], "relaxed_positions_A": [[-3.33, 1.92, 6.66], [-3.32, 0.01, 8.22], [-3.32, 1.93, 9.76], [-1.66, 0.98, 12.72], [-3.32, 0.01, 14.25], [-1.65, 0.96, 15.83], [-0.01, 1.92, 6.66], [-0.0, 0.01, 8.22], [-0.0, 1.93, 9.76], [-3.31, -1.9, 12.72], [-4.98, -2.87, 14.23], [-3.34, -1.91, 15.82], [-1.67, -0.95, 6.66], [-1.66, 2.88, 8.22], [-1.66, -0.95, 9.76], [-0.01, 3.84, 12.72], [-1.66, 2.89, 14.27], [-4.98, 0.98, 15.83], [-3.32, 0.01, 29.05], [-0.82, 1.42, 29.16], [-0.82, 4.35, 29.16], [-3.35, 2.89, 29.15], [-0.0, 0.01, 26.98], [-2.49, -1.43, 26.94], [-2.49, 1.45, 26.94], [-0.0, 2.89, 26.94], [-1.66, 2.88, 24.7], [-4.15, 1.45, 24.7], [-4.15, -1.43, 24.7], [-1.66, 0.01, 24.7], [-3.32, 0.01, 22.45], [-0.83, 1.45, 22.45], [-0.83, 4.32, 22.45], [-3.32, 2.88, 22.45], [-4.98, -2.87, 20.25], [-2.43, 4.34, 20.21], [-2.53, 1.49, 20.2], [-0.01, 2.83, 20.2], [-1.66, 2.88, 17.86], [-4.2, 1.39, 18.04], [-4.08, -1.45, 18.04], [-1.68, 0.08, 18.04]], "largest_force_eV_per_A": 0.023}, "run_times": ["structure search with the learned potential PET-MAD and D3 (42 atoms): 137 s on 16 vCPUs (AMD EPYC).", "r²SCAN+rVV10 relaxation of a slab in our DFT code, 3 runs (18 to 42 atoms): 25 to 104 s each on 16 vCPUs (Intel Xeon).", "r²SCAN+rVV10 single point of a slab in our DFT code, 3 runs (18 to 42 atoms): 21 to 159 s each on 16 vCPUs (Intel Xeon)."]}